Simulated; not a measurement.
{"formula": "BaCO3", "space_group": "Pnma", "property": "point defect", "of": {"defect": "Pr on Ba's site"}, "method": {"name": "HSE06 supercell at one k-point, with the atoms held where r²SCAN left them after a search in PBEsol, and corrected for its size, with the 4f electrons of Pr held in the core, as many as Pr³⁺ has", "program": "VASP 6.6.1, with our DFT code for the band gap and the permittivities, and pydefect 0.10.1 for the correction", "known_error": "This sort of defect wasn't checked systematically, but donors' levels deeper than 0.1 eV were 0.3 eV from measured ones on average, and anion vacancies' 0.5 eV; any level at which the 4f shell of Pr gains or loses an electron is missing, and so is any charge that needs one."}, "notes": ["Charges from +1 to −1 were calculated, in a supercell of 80 atoms whose images lie 11.0 Å apart. There, at one mean-value k-point, away from Γ, VASP relaxed eleven defect structures with PBEsol, and then, with r²SCAN, the best at each charge that the defect held. A relaxation stops, often at its first step in the second functional, once it is predicted to gain under 4 meV more in the first or 8 meV in the second, and that gain is counted. One that runs out of steps may have up to 50 meV left. The size correction (after Kumagai and Oba) uses a static permittivity of 6.9 to 7.8 by axis.", "The 4f electrons of Pr are held in the core, so any band edge, level or trapping that they would bring is left out.", "This Pr has its usual valence at a charge of +1, so at −1 the last electrons may be trapped on the host's atoms beside it. Only the nearest neighbours are listed, so longer bonds may be left out.", "The remaining notes are on the crystal's structure and ground state.", "The gap in r²SCAN is typically 20 to 30% too narrow, by our tests."], "caution": "Some of these results are doubtful; see the notes after them.", "structure": {"cell": {"a": 6.396, "b": 5.332, "c": 8.948}, "sites": [["Ba", "4c", 0.2458, 0.25, 0.0838], ["C", "4c", 0.0823, 0.25, 0.7441], ["O", "4c", 0.0892, 0.25, 0.6001], ["O", "8d", 0.0825, 0.0406, 0.8163]], "relaxed_in": "r²SCAN", "starting_structure": "a measured one from the Crystallography Open Database"}, "values": {"host_band_gap_eV": 6.27, "stable_charges": null, "transition_levels": [{"charges": "+1/-1", "above_valence_band_eV": null, "below_conduction_band_eV": null}]}, "ground_state": {"method": "r²SCAN", "program": "our DFT code", "energy_above_hull_meV_per_atom": 0, "magnetic_order": "none"}, "notes_on_the_results": {"notes": ["VASP then ran HSE06 on three of the defect's structures and on the perfect cell, with the atoms held. Those are the states that were stable in r²SCAN or might become so, and the hybrid hasn't tested any other charge. The valence-band top is the perfect cell's highest level, moved by r²SCAN's step from its k-point to the true top, and the gap of 6.3 eV is HSE06's by our DFT code.", "The study in r²SCAN has these doubts. At a charge of −1, but for the move of the conduction-band bottom to HSE06's, electrons are bound hardly more deeply than in the perfect crystal, if at all, and may lie on the host. So that charge isn't counted. Whether a charge more negative than +1 is stable isn't known, since that turns on an energy that this method can't give. The hybrid ran only on its structures, so a level beside a charge of −1 isn't settled here either.", "As the Fermi level rises through the gap, the defect's charge seems to go from +1 to −1. (+1/−1) isn't settled, and came out 4.83 eV above the valence-band top and 1.45 eV below the conduction-band bottom. It takes more than one electron at once (negative U), and there the charge 0 lies 0.72 eV higher.", "Counting from the valence-band top, the study from r²SCAN's energies, in the same gap, has (+1/−1) at 4.76 eV. Not all of that study's levels are settled.", "At a charge of +1, it has 9 O at 2.51 to 2.65 Å and 3 C at 3.02 Å, where Ba had 9 O at 2.74 to 2.87 Å and 3 C at 3.22 Å. At a charge of −1, it has 9 O at 2.33 to 2.77 Å and 3 C at 2.82 to 3.14 Å, where Ba had 9 O at 2.74 to 2.87 Å and 3 C at 3.22 Å, and 2 C atoms have moved 0.8 Å off their sites.", "HSE06 often makes so wide a gap too narrow, by a few tenths of an eV or, in the widest, by over 2 eV, so levels may lie further from one edge or both than is given, and one just inside the true gap may be missed."]}, "run_times": {"this_property": ["Our DFT code, r²SCAN single point (20 atoms, 36 k-points): 11 s on 4 vCPUs (AMD EPYC).", "Our DFT code, HSE06 single point (20 atoms, 24 k-points): 39 s on 16 vCPUs (AMD EPYC).", "Our DFT code, r²SCAN single point with band energies (20 atoms, 90 k-points, bands at 4 k-points): 13 s on 4 vCPUs (AMD EPYC).", "Our DFT code, r²SCAN DFPT Γ-point phonons, permittivity and Born charges with their ground state (20 atoms, 36 k-points, further k-points of its own for the field's response): 31 s on 16 vCPUs (AMD EPYC).", "pydefect, finite-size charge corrections, 13 runs: 2 to 3 s each on 4 vCPUs, summing to 30 s.", "Its runs, timed or not, include those on the perfect crystal, and the semilocal search for the defect's structures."]}}